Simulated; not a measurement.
{"formula": "AgZn2InS4", "space_group": "I-42m", "property": "band gap", "method": {"name": "HSE06, without phonons or spin–orbit coupling, but for the values that name the coupling", "program": "dft", "known_error": "In our tests on 80 compounds of Cu or Ag, HSE06 missed the measured gap by 0.35 eV on average, and was usually too narrow."}, "structure": {"cell": {"a": 5.587, "c": 11.234}, "sites": [["Ag", "2a", 0, 0, 0], ["Zn", "4d", 0, 0.5, 0.25], ["In", "2b", 0, 0, 0.5], ["S", "8i", 0.2455, 0.2455, 0.3636]], "relaxed_in": "r²SCAN", "starting_structure": "a calculated one, made by putting other elements into a structure from the Materials Project or the Crystallography Open Database and relaxing it with the learned potential PET-OMat"}, "values": {"band_gap_eV": 2.18, "gap_type": "direct", "valence_top_at": "Γ", "conduction_bottom_at": "Γ", "least_direct_gap_eV": 2.18, "band_gap_with_spin_orbit_eV": 2.17}, "measured": ["Measured on Ag0.5In0.5ZnS2 (alloy): optical gap 1.95 eV (solid solution of ZnS and AgInS2)."], "ground_state": {"method": "r²SCAN", "program": "dft", "energy_above_hull_meV_per_atom": 18, "band_gap_eV": 1.52, "magnetic_order": "none"}, "notes_on_the_results": {"notes": ["The gap with spin–orbit coupling is HSE06's, less the 0.01 eV that the coupling takes from the gap in r²SCAN on this structure."]}, "run_times": {"this_property": ["HSE06 single point (8 atoms, 75 k-points): 21 s on 16 vCPUs (AMD EPYC).", "r²SCAN+SOC single point with band energies (8 atoms, 75 k-points, with a search for the band edges): 53 s on 16 vCPUs (Intel Xeon).", "Together these used 20 vCPU-minutes.", "Of these, the runs added for a study of the band edges with spin–orbit coupling used 14 vCPU-minutes."]}}